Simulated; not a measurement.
{"formula": "Ce2PuO4Te", "space_group": "P4/mmm", "property": "electric field gradients and quadrupole couplings", "method": {"name": "r²SCAN+U (U = 1 eV on Ce and 1 eV on Pu)", "program": "dft", "known_error": "In our tests on 74 crystals, none a known magnet or with a U, 83 quadrupole couplings lay typically 10% from the measured ones, but small ones can be far off, and in four salts with nearly degenerate d orbitals Fe's Mössbauer splittings were mostly 1.6 to 3 times too large."}, "notes": ["The gradients are for atoms at rest. Vzz is the tensor's principal value of largest size. A coupling is the size of eQVzz/h, for the isotope's tabulated quadrupole moment Q (Stone, IAEA, INDC(NDS)-0833, 2021).", "Spin–orbit coupling is left out, which can move the gradients at and beside Ce, Pu and Te. In our tests it moved some heavy elements' by next to nothing, and Bi's in Bi₂Se₃ by over half.", "The gradients are those of the magnetic state, whose order, uneven filling of the orbitals or slight distortion can give a site a gradient or an asymmetry that the structure's symmetry forbids. Where it makes a site's atoms differ, the largest is given. An NQR line leaves out the hyperfine field of that order, which would split it.", "The remaining notes are on the crystal's structure and ground state.", "r²SCAN+U can choose the wrong magnetic order, or give one to a crystal that really has none."], "caution": "Some of these results are doubtful; see the notes after them.", "values": {"sites": {"Ce": {"Vzz_1e21_V_per_m2": null}, "Pu": {"Vzz_1e21_V_per_m2": null}, "O": {"Vzz_1e21_V_per_m2": -0.75, "asymmetry": 0.09, "Vzz_axis": "at 23° to its shortest bond (to Ce)", "isotope": "17O", "quadrupole_coupling_size_MHz": 0.462, "highest_NQR_line_MHz": 0.138}, "Te": {"Vzz_1e21_V_per_m2": 1.27, "asymmetry": 0.03}}}, "structure": {"cell": {"a": 3.979, "c": 9.238}, "sites": [["Ce", "2g", 0, 0, 0.2736], ["Pu", "1c", 0.5, 0.5, 0], ["O", "4i", 0, 0.5, 0.1461], ["Te", "1d", 0.5, 0.5, 0.5]], "relaxed_in": "r²SCAN+U (U = 1 eV on Ce and 1 eV on Pu)", "starting_structure": "a calculated one from the Alexandria database"}, "ground_state": {"method": "r²SCAN+U", "program": "dft", "energy_above_hull_meV_per_atom": 15, "magnetic_order": "ferromagnetic", "kind_of_order_is_decided_in_this_method": false}, "notes_on_the_results": {"notes": ["In 10²¹ V/m², Vzz comes out as +6.23 (asymmetry 0.34) at Ce and +18.9 (asymmetry 0.84) at Pu. That isn't given as a value, since the f shell may be partly filled, and this calculation can't be relied on for which of its orbitals are filled.", "Among the atoms of O, Vzz lies along 2 different directions.", "By Löwdin's projections, O's p orbital along the axis of Vzz holds 1.62 electrons, and the two across it 1.62 each on average. These counts move charge from anions to cations, so they compare only between sites with like neighbours, and to about 0.03 electron. In our tests an imbalance of under 0.2 electron followed the gradient poorly.", "At Te, a coarser mesh of k-points may change the gradient by up to a quarter, or by 0.04 × 10²¹ V/m² where it is small.", "Where the asymmetry is near 1, Vzz's sign and axis say little.", "The remaining notes are on the crystal's structure and ground state.", "The ground state's moments on plutonium are the spins alone, without the orbital moments that spin–orbit coupling brings. The real moments on plutonium, and their order, may be quite different, or they may vanish.", "The magnetic order is undecided, since the lowest states are too close to rank with confidence.", "An order of the f orbitals strains the crystal by up to 0.4% and shifts atoms by up to 0.02 Å, which is averaged out in the structure that is given.", "The electrons with a U may settle in several states, and this is the lowest that a search found in this cell.", "The crystal comes out as a metal with its U, which suits insulators: a U favours moments, and an order of charges or orbitals that would open a gap can be missed."]}, "run_times": {"this_property": ["r²SCAN+U single point with electric field gradients, 2 runs (8 atoms, spin-polarised): 2.4 min (1,280 k-points) and 6.0 min (2,700 k-points) on 16 vCPUs (Intel Xeon).", "r²SCAN+U single point (8 atoms, 768 k-points, spin-polarised): 1.9 min on 16 vCPUs (Intel Xeon).", "Together these used 2.7 vCPU-hours."]}}